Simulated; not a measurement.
{"formula": "Ba2ZrTaO6", "space_group": "Fm-3m", "property": "relaxed structure and formation energy", "method": {"name": "r²SCAN", "program": "dft", "known_error": "On oxides and halides in our tests, it missed measured formation enthalpies by 0.07 eV per atom and volumes by 1% on average. Its competing phases and elements may have used any of our builds. Put on one zero, their energies agreed within 0.13 meV per atom in nine of ten, but about one magnetic run in fifty ended in another state."}, "notes": ["A learned potential took the relaxation's first steps, and DFT finished it. No distortion of lower symmetry was looked for, except any that an order of spins or orbitals brings, so the crystal may be unstable against one.", "The values with spin–orbit coupling rest on a further run, with no atom moved. All the others leave it out.", "The hull is built from a list of measured and predicted phases of these elements, in the same method. Most of those were relaxed by a learned potential and then loosely by DFT, which in a few left the potential's cell as it was.", "In our tests the cohesive energies of 22 transition metals missed by 0.4 eV per atom on average, and a compound carries its elements' errors in proportion.", "The states at the Fermi level are averaged over about 0.1 eV.", "The formation energy is relative to bcc Ba, ω-Zr (lower in r²SCAN than its usual form), bcc Ta and O₂ molecules.", "Our list of phases has no other structure of this formula, so none was compared."], "values": {"formation_energy_eV_per_atom": -3.374, "energy_above_hull_meV_per_atom": 15, "cohesive_energy_eV_per_atom": 6.85, "band_gap_eV": 0.0, "states_at_fermi_level_per_eV_per_atom": 0.2, "unenhanced_sommerfeld_coefficient_mJ_per_K2_per_mol_of_atoms": 0.48, "density_g_per_cm3": 7.47, "volume_Å3_per_atom": 14.28, "magnetic_order": "none", "formation_energy_with_spin_orbit_eV_per_atom": -3.373, "band_gap_with_spin_orbit_eV": 0.0, "states_at_fermi_level_with_spin_orbit_per_eV_per_atom": 0.2, "dimensions_of_bonding": 3, "is_polar": false, "nearest_neighbours_Å": {"Ta–O": 2.02, "Zr–O": 2.13, "Ba–O": 2.93}, "neighbours": {"Ba": "12 O at 2.93 Å [BaO₁₂ cuboctahedron]", "Zr": "6 O at 2.13 Å [ZrO₆ octahedron]", "Ta": "6 O at 2.02 Å [TaO₆ octahedron]", "O": "1 Ta at 2.02 Å, 1 Zr at 2.13 Å (Ta–O–Zr 180°) and 4 Ba at 2.93 Å"}, "shortest_distances_of_other_pairs_Å": {"Ba–Zr": 3.59, "Ba–Ta": 3.59}, "lowest_mixture_of_other_formulas": [{"formula": "BaZrO3", "space_group": "Pm-3m", "share_of_atoms": 0.5, "formation_energy_eV_per_atom": -3.596, "structure_is_from": "the Materials Project"}, {"formula": "Ba5Ta4O15", "space_group": "P-3m1", "share_of_atoms": 0.48, "formation_energy_eV_per_atom": -3.315, "structure_is_from": "the Materials Project"}, {"formula": "Ta", "space_group": "P-42_1m", "share_of_atoms": 0.02, "formation_energy_eV_per_atom": -0.01, "lies_below_the_elements_reference": true, "structure_is_from": "the Materials Project"}], "energy_above_that_mixture_meV_per_atom": 15}, "structure": {"cell": {"a": 8.297}, "sites": [["Ba", "8c", 0.25, 0.25, 0.25], ["Zr", "4a", 0, 0, 0], ["Ta", "4b", 0.5, 0.5, 0.5], ["O", "24e", 0.2561, 0, 0]], "relaxed_in": "r²SCAN", "before_relaxation": {"source": "a calculated one from the Open Quantum Materials Database", "space_group": "Fm-3m", "cell": {"a": 8.314}, "sites": [["Ba", "8c", 0.25, 0.25, 0.25], ["Zr", "4a", 0, 0, 0], ["Ta", "4b", 0.5, 0.5, 0.5], ["O", "24e", 0.2562, 0, 0]]}}, "notes_on_the_results": {"notes": ["Through its 12 O, Ba shares faces with 6 Ba, 4 Zr and 4 Ta, and corners with 12 Ba. Through its 6 O, Zr shares faces with 8 Ba, and corners with 6 Ta. Through its 6 O, Ta shares faces with 8 Ba, and corners with 6 Zr.", "No lower state came from starting with parallel or opposed spins. The first, coarse run had moments, which died in the relaxation."]}, "run_times": {"relaxation_and_ground_state": ["The learned potential PET-MAD, first guess at the structure, which DFT may not use (10 atoms): 13 s on 4 vCPUs (AMD EPYC).", "r²SCAN single point, 12 runs: from 5 s (10 atoms, 5×5×5 k-mesh, light settings) to 18 s (20 atoms, 64 k-points, spin-polarised, light settings) on 4 vCPUs, summing to 2.0 min.", "r²SCAN relaxation, 2 runs (10 atoms, 7×7×7 k-mesh, spin-polarised, 4 steps): 8 to 9 s each on 16 vCPUs (AMD EPYC).", "r²SCAN single point with band energies (10 atoms, 7×7×7 k-mesh, bands at 68 k-points): 11 s on 4 vCPUs (AMD EPYC).", "r²SCAN single point with density of states (10 atoms, 5×5×5 k-mesh, 10×10×10 k-mesh for the density of states): 12 s on 4 vCPUs (AMD EPYC).", "r²SCAN+SOC single point with density of states (10 atoms, 5×5×5 k-mesh, 10×10×10 k-mesh for the density of states): 8 s on 16 vCPUs (AMD EPYC).", "Together these used 17 vCPU-minutes."]}}